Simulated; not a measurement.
{"material": "amorphous Ge₂₇Se₅₀Te₂₃", "nominal_atomic_percent": {"Ge": 27.0, "Se": 50.0, "Te": 23.0}, "how_its_cells_were_made": "A learned potential (a NEP) cooled 6 melts of about 100 atoms (starting temperature 1200 K) at 0.7 K/ps, under 0.3 GPa, and another, PET-MAD, annealed them. VASP, in r²SCAN+rVV10 without spin, then relaxed each glass's atoms and volume at 0 K. The melts were cooled under a load, which was chosen to bring six trial glasses near their measured densities. So fast a quench leaves more disorder than a real glass has, and the composition may really crystallise or unmix.", "cell": "Number 5 of 6. One cell's values scatter about the glass's.", "atoms_in_the_cell": {"Ge": 27, "Se": 50, "Te": 23}, "structure": {"method": "A learned potential's quench, last relaxed in r²SCAN+rVV10 by our DFT code.", "cubic_cell_side_angstrom": 14.702, "positions_angstrom": {"Ge": [[11.23, 11.41, 9.39], [11.42, 1.63, 11.53], [5.0, 11.21, 3.88], [4.22, 3.03, 8.04], [0.27, 8.92, 7.9], [12.35, 5.35, 3.05], [2.4, 5.71, 13.61], [7.93, 11.93, 8.01], [13.85, 8.52, 3.07], [7.16, 11.86, 1.33], [10.85, 4.66, 11.65], [3.2, 1.95, 4.87], [8.48, 7.13, 10.8], [13.29, 11.08, 5.68], [1.41, 2.97, 12.69], [14.36, 2.67, 4.32], [6.45, 0.07, 13.92], [11.02, 1.98, 3.21], [1.43, 11.72, 9.87], [3.07, 4.46, 4.72], [0.3, 0.18, 11.75], [7.4, 8.54, 2.67], [8.98, 0.44, 8.92], [4.34, 10.59, 7.44], [5.13, 2.06, 1.84], [0.89, 13.33, 6.18], [14.25, 5.94, 6.08]], "Se": [[3.89, 4.12, 2.22], [1.59, 12.89, 11.98], [0.67, 1.09, 13.92], [8.47, 9.91, 1.02], [0.56, 3.75, 6.27], [6.65, 10.02, 7.41], [5.23, 8.86, 3.67], [9.19, 7.57, 8.58], [12.55, 7.2, 1.57], [9.15, 0.7, 3.84], [5.79, 2.42, 9.76], [3.63, 12.11, 2.17], [9.18, 0.76, 11.26], [12.27, 2.12, 5.23], [13.1, 13.42, 5.46], [2.83, 6.9, 0.93], [5.16, 0.93, 3.92], [0.03, 13.05, 8.59], [12.12, 9.89, 3.96], [3.16, 1.1, 7.14], [7.3, 2.81, 1.14], [11.95, 3.33, 9.96], [1.09, 2.06, 10.49], [0.19, 4.96, 13.16], [5.0, 11.23, 0.5], [12.02, 5.89, 5.35], [9.09, 8.24, 4.34], [12.7, 14.35, 11.37], [8.95, 11.15, 10.03], [7.24, 6.5, 1.47], [6.93, 14.08, 8.27], [4.38, 0.42, 0.31], [10.37, 4.17, 2.44], [5.19, 4.3, 6.25], [14.29, 4.13, 2.48], [2.97, 7.52, 12.16], [7.08, 12.32, 3.65], [8.3, 13.67, 0.34], [7.28, 2.25, 13.56], [3.83, 11.63, 9.48], [12.34, 10.94, 11.4], [4.04, 12.26, 5.79], [14.2, 6.57, 8.34], [0.84, 9.91, 2.15], [3.61, 3.72, 13.19], [6.45, 8.38, 11.07], [0.93, 10.9, 5.52], [8.48, 4.79, 11.25], [0.69, 7.34, 4.51], [0.68, 9.52, 10.29]], "Te": [[6.03, 13.51, 11.74], [6.24, 5.18, 3.41], [7.12, 6.31, 7.52], [2.51, 4.76, 9.06], [11.26, 3.04, 13.69], [4.16, 6.93, 9.01], [12.77, 11.76, 14.65], [9.92, 8.2, 12.64], [7.87, 2.23, 5.49], [1.26, 0.82, 3.48], [12.08, 6.94, 11.6], [11.16, 13.79, 8.06], [5.31, 7.63, 13.26], [9.72, 12.41, 6.15], [12.46, 0.75, 1.43], [9.51, 2.65, 7.63], [12.17, 9.67, 7.68], [12.12, 12.81, 2.34], [8.62, 5.85, 5.15], [1.5, 8.9, 14.61], [10.54, 12.0, 12.96], [3.19, 8.33, 6.76], [4.23, 0.66, 10.88]]}}, "density": {"method": "The volume that VASP's r²SCAN+rVV10 gave after the learned potential's quench.", "known_error": "It was about 4% under the measured density in 32 chalcogenide glasses and films.", "g_per_cm3": 4.62}, "thermal_conductivity": {"method": "Calculated by the harmonic theory of Allen and Feldman, in r²SCAN+rVV10 without spin, by our plane-wave PAW DFT code. That relaxed the cell's atoms again at its volume, to 0.003 eV/Å, and found its force constants by perturbation theory, at 300 eV and Γ. They were interpolated to 4×4×4 wavevectors, with the long-ranged forces of the Born charges. A mode's diffusivity sums its couplings to the others by the heat flux, and we gave that sum's delta function a Gaussian's standard deviation of 0.35 meV, which is four spacings of the lower half of the modes. The modes have Bose–Einstein statistics, and the structure is frozen at every temperature. Anharmonicity, the long free paths of sound waves, any electrons' heat and a film's interfaces are left out.", "known_error": "It usually reads low, and it failed its check on changes. For about 35 chalcogenide glasses and films at room temperature, it gave a median of about 0.75 of the measured value, and 0.6 to 1.15 for eight in ten. Most bulk selenides read about 0.7, as did Ge₂Sb₂Te₅, the best-measured film, while one laboratory's films and two Te-rich glasses mostly read high. It followed the changes among bulk Ge–Ga–Se glasses, but among like tellurides it did worse than assuming none. Other temperatures are unchecked, and many such glasses soften or crystallise below 600 K.", "at_300_k_w_per_m_k": 0.129, "along_x_y_and_z_at_300_k_w_per_m_k": [0.117, 0.143, 0.127], "by_temperature_w_per_m_k": {"100 K": 0.118, "150 K": 0.124, "200 K": 0.127, "250 K": 0.128, "300 K": 0.129, "400 K": 0.13, "500 K": 0.13, "600 K": 0.13}}, "dielectric_response": {"method": "Perturbation theory in r²SCAN+rVV10 by our DFT code, on one shifted k-point, with the ions' part from the harmonic modes at Γ. One soft mode can dominate that part in a cell.", "known_error": "These weren't checked against measurements, and defect levels in a quenched cell's gap can inflate them. In 99 chalcogenide cells the electronic constant was a median 6% above that of a method in VASP, and the static one 9%.", "electronic_dielectric_constant": 8.38, "static_dielectric_constant": 12.0, "mean_born_charges_e": {"Ge": 2.31, "Se": -1.33, "Te": 0.18}}, "run_times": ["r²SCAN+rVV10 relaxation, perturbation theory with a field and Allen–Feldman sums in our DFT code (100 atoms): 1,335 s on 16 vCPUs (AMD EPYC)."]}